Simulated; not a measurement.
{"formula": "Ba5Mg4Zn4", "space_group": "I4/m", "property": "optical response and colour of a metal", "method": {"name": "r²SCAN", "program": "dft", "known_error": "In our tests on 21 metals, its reflectance near 633 nm missed the measured one by 4 percentage points in the median, but by 19 to 28 in copper, TiN and AuAl₂, and in an earlier test by 38 in VN."}, "notes": ["The spectrum is that of independent particles, without local fields or spin–orbit coupling. The free electrons' damping isn't calculated, but taken as 0.1 eV. The transitions between bands are smeared by 0.1 eV, and their lifetimes, which would smooth peaks and dips, are left out.", "A reflectance is a flat surface's at normal incidence, and the colour is that of its mirror reflection in daylight. They and ε are means over polarisations. The film is free-standing and has that mean ε, and the sunlight is AM1.5G. The sphere is far smaller than the wavelength, and a value for a range is a mean over photon energy. The dip is the lowest clear local minimum from 390 to 750 nm, and its place is only rough.", "The lowest plasmon is taken as the first energy at which ε₁ rises through zero with an ε₂ under 2, or under 5 if that zero is sharp. The strongest peak of energy loss can lie far higher. Over 8 eV ε₁ often grazes zero, so the plasmon can be many eV wide, and another zero could have counted. Its energy hasn't been tested against measurement."], "values": {"unscreened_plasma_energy_of_free_electrons_eV": 2.31, "least_unscreened_plasma_energy_over_polarisations_eV": 1.83, "polarisation_of_plasmon_and_onset": "along c", "lowest_plasmon_eV": 9.12, "interband_onset_eV": null, "reflectance_percent": {"450 nm": 55, "550 nm": 55, "633 nm": 62, "650 nm": 63}, "permittivity_at_633_nm": {"ε1": -7.7, "ε2": 13}, "dip_in_reflectance": {"wavelength_nm": 460, "reflectance_percent": 54}, "interband_ε2": {"0.5 eV": 77, "0.75 eV": 51, "1 eV": 37, "1.25 eV": 25, "1.5 eV": 20, "2 eV": 12, "3 eV": 9.0, "5 eV": 2.5}, "plasmonic_quality_−ε1/ε2_at_633_nm": 0.6, "colour_CIELAB": {"L*": 80, "a*": 4, "b*": 1, "C*": 5}, "sunlight_absorbed_by_an_opaque_piece_percent": 36, "daylight_through_a_10_nm_film_percent": 35, "width_of_hyperbolic_range_eV": 0.0, "absorption_of_a_small_sphere_in_water_um2_per_um3": {"400 to 700 nm": 23, "700 to 1350 nm": 5.6}, "mean_interband_ε2_from_800_to_2500_nm": 39}, "structure": {"cell": {"a": 13.129, "c": 4.903}, "sites": [["Ba", "2a", 0, 0, 0], ["Ba", "8h", 0.2898, 0.3666, 0], ["Mg", "8h", 0.098, 0.5649, 0], ["Zn", "8h", 0.0484, 0.2781, 0]], "relaxed_in": "r²SCAN", "starting_structure": "a calculated one from the Alexandria database"}, "ground_state": {"method": "r²SCAN", "program": "dft", "energy_above_hull_meV_per_atom": 30, "magnetic_order": "none"}, "notes_on_the_results": {"notes": ["The free electrons' plasma energy is 2.31 eV (1.8 across c and 3.0 along c). The plasmon is given for light polarised along c, where the crystal conducts best. With the transitions between bands, the lowest plasmon lies at 9.12 eV, where that polarisation's ε₁ rises through zero and ε₂, with the free electrons' part, is 0.52.", "Up to 8 eV, the mean ε₂ of the transitions between bands has a local peak of 0.98 at 7.5 eV. For light polarised along c, the ε₂ of the transitions between bands is already over 1 at 0.3 eV, the lowest energy that is looked at, so no onset is given. A clear window, in which it stays under 1 just above the plasmon, is looked for only where the plasmon lies under 5 eV.", "At 633 nm, depending on the polarisation, it reflects 60% across c and 66% along c, a contrast of 5 points by the unrounded values.", "The absorption of a small sphere of it in water has no strong, clear peak between 0.5 and 5 eV, but rises to 171 μm² per μm³ by 5 eV. The sphere's plasmon needs ε₁ near −3.5 and a small ε₂.", "From 0.3 eV, the lowest energy that is looked at, to 0.36 eV, ε₁ is negative for one polarisation and positive for another. But to count as hyperbolic it has to be larger in size than ε₂ in both, and no such range is 0.05 eV wide. Within that stretch it comes nearest at 0.30 eV, where ε is 18 + 145i across c and −74 + 165i along c."]}, "run_times": {"this_property": ["r²SCAN single point with independent-particle optics (13 atoms, 160 k-points, 138 empty bands, k·p interpolation between the k-points): 55 min on 4 vCPUs (AMD EPYC)."]}}